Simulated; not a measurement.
{"title": "A matched pair for the selective deposition of Mo: MoO₂Cl₂, with BuSH as the inhibitor, on Mo(110) and on dried SiO₂", "precursor": "MoO₂Cl₂ [dichlorodioxomolybdenum]", "inhibitor": "BuSH [butanethiol]", "co-reactant": "H₂ [hydrogen]", "series": ["Selective deposition: MoO₂Cl₂ [dichlorodioxomolybdenum], after BuSH [butanethiol], on two surfaces. The first is bare Mo(110), and the second is each member in turn"], "method": "Plane-wave PAW DFT, on periodic slabs. Learned potentials quenched any glass and proposed the poses and paths, and r²SCAN+rVV10 refined the lowest, so it gives the structures, bond lengths and charges. The other functionals' energies are single points on those structures, with hybrids only where the slab has a gap. A lower pose or path may exist, and only a few sorts of first reaction were searched. On a layer those were up to three sorts at what is left of the surface, and one attack on the inhibitor.", "known_errors": "Such calculations failed our test of whether they predict a measured selectivity. A kinetic rule, which we fixed beforehand, turned their energies into a call of growth on one surface, on the other, or with no selectivity. It was right for 22 of 50 published cases (44%), where always saying “no selectivity” is right for 25. Of the 25 selective cases it got 6 and had 3 backwards, and it called 9 of the other 25 selective. Where all the functionals agreed it was right for 19 of 38. On 24 further cases it got 11, as does that same guess. This tests the slabs, the energies and that rule together, and says nothing of any one energy's accuracy. The simpler comparisons of rates that are given here weren't tested themselves, and neither they nor the methods' agreement should be read as a forecast of whether or where a film grows. Each surface is one small, ideal patch, which is taken to stay as it is. A rate is that of the most reactive site that was found, however scarce, so a face with few such sites can seem as reactive as one with many. Steps, grain boundaries, dirt, later reactions, the precursor's decomposition in the gas and the growth of nuclei are left out, so a ratio of first steps' rates isn't a film's selectivity. This method's transition states missed our check against measurements: r²SCAN+rVV10 put 18 of 19, mostly of small molecules on silicon and metals, lower against the gas than experiments do, and was off by 0.38 eV on average (76% of their mean size, or 3.7 decades in a rate at 250 °C), and rev-vdW-DF2 by 0.30 eV (59%). A second check judged r²SCAN+rVV10's mean errors by pass marks that we fixed beforehand. Its measurements are mostly of small molecules, and its desorptions mostly of weakly bound ones, near 200 K. The 55 free-energy barriers to desorption from metals were 22% off, mostly too high, which passes, but is no better than guessing one value for all (rev-vdW-DF2 was 30% off, mostly too low, and misses). Without Au and Ag r²SCAN+rVV10's error is 32%, which would miss. The 31 on bare oxides and graphite were 18% off, which passes (rev-vdW-DF2 was 29% off, and misses). The 20 prefactors of desorption were 1.5 decades off, mostly too high, which only just passes, but is no better than guessing one value for all. The 16 free-energy barriers to a first reaction on metals were 26% off, mostly too low, which misses (rev-vdW-DF2 was 26% off, mostly too low, and misses). The 14 free-energy barriers to a layer's decomposition on metals were 51% off, mostly too high, which misses, and is no better than guessing one value for all (rev-vdW-DF2 was 50% off, and misses). The worst was four times too high, in a perfect layer that left its fragments no free site, and 3 more layers gave no value. The 10 chances that a precursor reacts at a collision were 4.2 decades off, too high in 8, which misses, and is no better than guessing one value for all (rev-vdW-DF2 was 4.0 decades off, too high in 8, and misses). About half of those references are our estimates from the dose that saturates a face, whereas the calculation is for its best site. The 12 chances that H₂ or CH₄ reacts at a collision with a metal were 1.6 decades off, too high in 12, which passes (rev-vdW-DF2 was 1.0 decades off, too high in 10, and passes). The 43 full layers' densities were 27% off, which misses. On metals the outcome was right for 42 of 43 molecules that react on heating, and 18 of 27 that leave whole, which misses. Another 5 of its slowest cases hadn't ended. No rate was checked for a precursor of Mo, Ru or Hf, on a native oxide, or for any precursor on a layer. The dried SiO₂ slab isn't in its lowest form. The values here count from the slab as it was prepared, unless they say otherwise. ", "definitions": "Energies are electronic ones, in eV, with no zero-point term. A binding energy, a top and a reaction energy count from the surface and the molecule apart, and are negative where they lie lower. A reaction's top is its highest saddle, or what stands in for one, and its products may lie higher still. Its barrier is that top above the whole molecule's bound state, as it's given. No barrier was searched between that state and the gas or a path's start, so the desorption barrier is taken as the binding's size. A reaction's values are those of the site where its path was followed, and its product may lie lower at another. A table of the fastest reaction's rates takes each method's own fastest at each temperature. But on a layer each reaction's way in from the gas was followed too, and gives the top where it's the harder step. A layer's loss counts from the intact layer, with any co-reactant apart. It's that of one of the better-held molecules, so a weaker one may go sooner, and the last ones later. A method that has no value for it is given r²SCAN+rVV10's in the fates. Those and the uptakes are a freshly dosed layer's, before any co-reactant. A star marks what is bound to the surface, and ·H a molecule or ligand that has taken up a hydrogen.", "rates": {"about": "Rates are by transition-state theory, from each named method's energies on r²SCAN+rVV10's structures, with a value for each temperature. The spread is the range of the methods' logarithms. rev-vdW-DF2 and optB88-vdW are close kin, so their agreement shows little. Gases are ideal, with their translation, rigid rotation, symmetry number and spin. Calculated vibrations are r²SCAN+rVV10's harmonic ones, of the whole molecule and of the surface's light atoms that it engages. A small imaginary one counts as real, and any under 50 cm⁻¹ is raised to that. Vibrations from the clean face are r²SCAN+rVV10's harmonic ones for the same sort of state without the inhibitor, so they leave out any entropy that crowding takes. Estimated vibrations come from a rule of ours, which turns a gas's rigid motions into soft vibrations and is fitted to calculated ones, so their prefactors are only typical ones. On 919 calculated states, most of them outside that fit, it misses the free energy's thermal part by 12% on average (about 13-fold in a rate at 280 °C), and by far more with bulky ligands, so it's shifted to match a like calculated state where there is one. Every site is taken to cover 0.2 nm², to match the calculated one, to ignore its neighbours and to trap each molecule that strikes it while it's empty. Desorption follows from that by detailed balance. “At once” marks a constant over kT/h, about 10¹³ s⁻¹, where this theory fails and no spread is given. A reaction's rate is how fast an unreacted site is converted for good, if that were its only reaction. A product can fall back until its by-product leaves, or until a further step uses it up, which is assumed to take a second. Only the time that a site spends unreacted is counted, unless a reaction's note says otherwise, so a rate can exceed that step's. A reaction with no barrier, whose product lies below the bound molecule, is taken straight from the gas, with no wait as that molecule, so its rate is an upper limit. A layer's group that leaves as a molecule counts as lost only once it's in the gas. An H atom that splits off an arriving molecule on a metal is assumed not to return. The rate includes the wait for a molecule, so it can't exceed the collisions, and methods that all reach that limit may still differ on the barrier. Tunnelling, other conformers and a weakly bound molecule's free gliding are left out, so the spread isn't the whole error. These are single steps on an ideal face, and not rates of growth.", "celsius": [250, 400, 550], "pressures_Pa": {"precursor": 10, "inhibitor": 100, "co-reactant": 100}}, "surfaces": {"Mo(110)": {"is": "bare Mo(110)", "work_function_eV": {"r²SCAN+rVV10": 4.74}}, "dried SiO₂": {"is": "dried amorphous SiO₂, with strained, exposed Si and 1.4 free OH per nm²", "note": "This is one patch of 1.5 nm² of one glass, whose sites differ from each other and from other patches'. It has strained small rings, and hollows about 5 Å deep. Its two silanols are a vicinal pair, with no hydrogen bond. One top Si is strongly flattened, and may be unusually reactive.", "slab's_band_edges_from_the_vacuum_eV": {"r²SCAN+rVV10": {"highest_filled": -8.0, "lowest_empty": -2.2}, "HSE06-D3(BJ)": {"highest_filled": -8.93, "lowest_empty": -2.02}}}}, "precursor_on_the_clean_surfaces": {"Mo(110)": {"cell": "1.12 nm², 64 atoms before the gas, 3×3 k-points and 540 eV", "doubts": ["Some of these results are doubtful; see the notes after them."], "whole_molecule": {"held_by": "4 bonds between its Mo and the face's Mo, 4 bonds between its O and the face's Mo and 5 bonds between its Cl and the face's Mo", "shortest_distances_Å": {"its Mo to the face's Mo": 2.39, "its O to the face's Mo": 1.91, "its Cl to the face's Mo": 2.51}, "its_most_stretched_bond": "Mo–Cl, by 27%", "bader_charge_of_the_bound_molecule_e": -2.42, "binding_energy_eV": {"r²SCAN+rVV10": -5.06, "rev-vdW-DF2": -4.54, "optB88-vdW": -4.52, "spread": "0.54 eV (11%)"}, "vibrations": "calculated", "desorption": {"log10_prefactor_per_second_at_400_C": 17.6, "log10_rate_constant_per_second": {"r²SCAN+rVV10": [-30.1, -19.5, -12.7], "rev-vdW-DF2": [-25.1, -15.5, -9.5], "optB88-vdW": [-24.9, -15.4, -9.4], "spread": [5.2, 4.1, 3.3]}}}, "fastest_reaction_by_r²SCAN+rVV10_at_400_C": {"equation": "MoO₂Cl₂ → MoO₂Cl* + Cl*", "doubts": ["Some of these results are doubtful; see the notes after them."], "sort": "scission of its Mo–Cl bond", "bader_charge_of_the_gas's_atoms_at_its_end_e": -2.71, "reaction_energy_eV": {"r²SCAN+rVV10": -5.98, "rev-vdW-DF2": -5.35, "optB88-vdW": -5.3, "spread": "0.68 eV (11%)"}, "vibrations": "calculated", "notes_on_the_results": {"doubts": ["No barrier was found on the path to its product, so its rate is an upper limit.", "Its reaction energy is that of a lower form of the product, to which no way was calculated."]}}, "other_reactions": [{"equation": "MoO₂Cl₂ → MoOCl* + O* + Cl*, in which further bonds part too", "doubts": ["Some of these results are doubtful; see the notes after them."], "r²SCAN+rVV10": {"reaction_energy_eV": -6.15}, "notes_on_the_results": {"doubts": ["Another proposed path, which might be lower, came to nothing in DFT.", "One of its bonds parts where no saddle was located, so its saddle is that of another stage.", "Bonds other than its own changed too, and the energies include that."]}}], "notes_on_the_results": {"doubts": ["The bound molecule has a bond far longer than in the gas (Mo–Cl, by 27%), so it's only loosely called whole.", "The single point of the bound molecule has a force of 0.18 eV/Å, where the run that made its structure had 0.02. That run had no spin, and the single point has moments."]}}, "dried SiO₂": "It isn't given here."}, "inhibitor_on_the_clean_surfaces": {"Mo(110)": {"cell": "1.12 nm², 64 atoms before the gas, 3×3 k-points and 510 eV", "whole_molecule": {"held_by": "2 bonds between its S and the face's Mo", "shortest_distances_Å": {"its S to the face's Mo": 2.42}, "bader_charge_of_the_bound_molecule_e": -0.24, "binding_energy_eV": {"r²SCAN+rVV10": -2.05, "rev-vdW-DF2": -1.85, "optB88-vdW": -1.84, "spread": "0.21 eV (10%)"}, "vibrations": "calculated", "desorption": {"log10_prefactor_per_second_at_400_C": 17.8, "log10_rate_constant_per_second": {"r²SCAN+rVV10": [-0.9, 3.3, 5.9], "rev-vdW-DF2": [1.0, 4.8, 7.1], "optB88-vdW": [1.1, 4.9, 7.2], "spread": [2.0, 1.6, 1.3]}}}, "fastest_reaction_by_r²SCAN+rVV10_at_400_C": {"equation": "BuSH → C₄H₉S* + H*", "sort": "a reaction in which its S–H bond parts", "lengths_at_its_top_Å": {"S–H, parting": 1.41}, "bader_charge_of_the_gas's_atoms_at_its_end_e": -1.1, "vibrations": "calculated and estimated", "log10_prefactor_per_second_at_400_C": 12.4}, "other_reactions": [{"equation": "BuSH → SBu* + H*, by S–H scission"}, {"equation": "BuSH → C₄H₉S* + H*, by C–H scission"}]}, "dried SiO₂": {"cell": "1.45 nm², 95 atoms before the gas, 1×1 k-points and 540 eV", "whole_molecule": {"held_by": "1 bond between its S and the face's Si", "shortest_distances_Å": {"its S to the face's Si": 2.32}, "bader_charge_of_the_bound_molecule_e": 0.1, "binding_energy_eV": {"rev-vdW-DF2": -1.13, "optB88-vdW": -1.35, "HSE06-D3(BJ)": -1.27, "ωB97M-V": -1.17}, "vibrations": "calculated", "desorption": {"log10_prefactor_per_second_at_400_C": 17.9, "log10_rate_constant_per_second": {"rev-vdW-DF2": [8.5, 10.7, 12.0], "optB88-vdW": [6.4, 9.0, 10.6], "HSE06-D3(BJ)": [7.2, 9.6, 11.1], "ωB97M-V": [8.1, 10.3, 11.7]}}}, "fastest_reaction_by_r²SCAN+rVV10_at_400_C": {"equation": "BuSH → SBu* + H*, by S–H scission, opening one of the face's Si–O bonds", "doubts": ["Some of these results are doubtful; see the notes after them."], "sort": "scission of its S–H bond", "lengths_at_its_top_Å": {"S–H, parting": 1.49, "O–Si, parting": 2.02, "H–O, forming": 1.43, "S–Si, forming": 2.24}, "bader_charge_of_the_gas's_atoms_at_its_end_e": -0.05, "vibrations": "calculated", "log10_prefactor_per_second_at_400_C": 12.9, "notes_on_the_results": {"doubts": ["By r²SCAN+rVV10 at 400 °C its product mostly falls back, so its rate rests on the assumed further step, and would be higher if that is quicker."]}}}}, "inhibitor_layers": {"Mo(110)": {"form": "a layer of C₄H₉S from BuSH, held by S–Mo bonds (BuSH → C₄H₉S* + ½ H₂)", "molecules_in_the_cell": 9, "molecules_per_nm2": 5.9, "height_Å": 7.8, "bonds_to_the_face": {"S–Mo": {"for_each_molecule": 3.0, "mean_Å": 2.52}}, "share_of_the_face_hidden_from_above": 1.0, "widest_opening_from_above_Å": 0.0, "widest_opening_with_one_missing_Å": 0.5, "energy_of_adding_the_first_eV": {"r²SCAN+rVV10": -3.02, "rev-vdW-DF2": -2.81, "optB88-vdW": -2.8, "spread": "0.22 eV (7%)"}, "loss_by_heat": {"equation": "C₄H₉S* → C₄H₉* + S*", "doubts": ["Some of these results are doubtful; see the notes after them."], "reaction_energy_eV": {"r²SCAN+rVV10": -0.21, "rev-vdW-DF2": -0.24, "optB88-vdW": -0.14, "spread": "0.10 eV (48%)"}, "vibrations": "calculated and estimated", "notes_on_the_results": {"doubts": ["By r²SCAN+rVV10 at 400 °C its product mostly falls back, so its rate of crossing is an upper limit on its decomposing by this path.", "In C₄H₉S* → C₄H₉* + S* nothing was followed to the gas. Its products were reached by no joined path, and may still lie far above their lowest places. So the molecule may decompose nearly as fast as it crosses that top.", "Its reaction energy is that of a lower form of the product, to which no way was calculated.", "The layer is crowded, in that its weakest molecule gains 0.7 eV less than a lone one in r²SCAN+rVV10. Any one molecule's loss can relieve that, so a fast loss may only thin the layer."]}}, "loss_by_H₂": {"equation": "C₄H₉S* + H₂ → BuSH + H*", "doubts": ["Some of these results are doubtful; see the notes after them."], "reaction_energy_with_the_by_product_in_the_gas_eV": {"r²SCAN+rVV10": 1.88, "rev-vdW-DF2": 1.78, "optB88-vdW": 2.0, "spread": "0.22 eV (12%)"}, "vibrations": "calculated", "log10_rate_per_molecule_per_second": {"r²SCAN+rVV10": [-10.2, -4.6, -2.1], "rev-vdW-DF2": [-7.8, -3.8, -1.6], "optB88-vdW": [-9.7, -5.4, -2.9], "spread": [2.4, 1.6, 1.3]}, "notes_on_the_results": {"doubts": ["Its saddle is that of one stage of the reaction, and wasn't joined to the reactants and the product, so a higher one may lie on the way.", "The saddle relaxes back to a split H₂, whose energy is known only in r²SCAN+rVV10. The other methods' rates shift that by their median difference in 35 like losses on this face.", "This is of H₂'s binding. No bound state of the whole molecule was found.", "The layer is crowded, in that its weakest molecule gains 0.7 eV less than a lone one in r²SCAN+rVV10. Any one molecule's loss can relieve that, so a fast loss may only thin the layer."]}}}, "dried SiO₂": {"form": "a layer of C₄H₉S and H from BuSH, held by S–Si bonds, in which each molecule has opened one of the face's own bonds (BuSH → C₄H₉S* + H*)", "doubts": ["Some of these results are doubtful; see the notes after them."], "molecules_in_the_cell": 1, "molecules_per_nm2": 0.7, "height_Å": 1.2, "bonds_to_the_face": {"S–Si": {"for_each_molecule": 1.0, "mean_Å": 2.1}}, "share_of_the_face_hidden_from_above": 0.27, "widest_opening_from_above_Å": 7.6, "face's_protons_left_in_the_cell": {"O–H": 3}, "energy_of_adding_the_first_eV": {"r²SCAN+rVV10": -2.75, "rev-vdW-DF2": -2.45, "optB88-vdW": -2.73, "HSE06-D3(BJ)": -2.92, "ωB97M-V": -2.7, "spread": "0.47 eV (17%)"}, "loss_by_heat": {"equation": "C₄H₉S* → C₄H₈ + SH*", "reaction_energy_with_the_by_product_in_the_gas_eV": {"r²SCAN+rVV10": 1.37, "rev-vdW-DF2": 1.23, "optB88-vdW": 1.39, "HSE06-D3(BJ)": 1.45, "ωB97M-V": 1.35, "spread": "0.22 eV (16%)"}, "vibrations": "calculated"}, "notes_on_the_results": {"doubts": ["The layer that we call full hides 27% of the face, not counting the face's own groups, and has an opening 7.6 Å wide. One more molecule can be added, and only our criterion on its energy stops the layer there.", "Its first molecule's energy is -2.75 eV in r²SCAN+rVV10, where the separate calculation of its reactions on the clean face gave -2.00, at another site or in another pose or cell."]}}}, "precursor_on_a_full_layer": {"dried SiO₂": {"note": "These take the layer as given, though r²SCAN+rVV10 doesn't show it to stay at 250 or 400 or 550 °C.", "cell": "1.45 nm², with 110 atoms in the slab and its layer, 1×1 k-points and a cutoff of 540 eV", "whole_molecule": {"held_by": "hydrogen bonding of its O to an inhibitor's H", "shortest_distances_Å": {"its O to an inhibitor's H": 2.19}, "height_of_its_Mo_above_the_undisturbed_layer's_highest_heavy_atom_Å": 0.1, "bader_charge_of_the_bound_molecule_e": -0.03, "binding_energy_eV": {"r²SCAN+rVV10": -0.74, "rev-vdW-DF2": -0.53, "optB88-vdW": -0.74, "HSE06-D3(BJ)": -0.81, "ωB97M-V": -0.74, "spread": "0.28 eV (38%)"}, "vibrations": "estimated", "desorption": {"log10_prefactor_per_second_at_400_C": 16.4, "log10_rate_constant_per_second": {"r²SCAN+rVV10": [10.7, 12.0, 12.8], "rev-vdW-DF2": [12.7, "at once", "at once"], "optB88-vdW": [10.6, 12.0, 12.8], "HSE06-D3(BJ)": [10.0, 11.5, 12.4], "ωB97M-V": [10.7, 12.0, 12.8], "spread": [2.7, null, null]}}}, "fastest_reaction_by_r²SCAN+rVV10_at_400_C": {"equation": "MoO₂Cl₂ → MoO₂Cl₂*, with new covalent bonds", "doubts": ["Some of these results are doubtful; see the notes after them."], "sort": "a reaction in which the face's O–Si bond parts", "lengths_at_its_top_Å": {"O–Si, parting": 1.76, "O–Si, forming": 2.22}, "vibrations": "calculated and estimated", "log10_prefactor_per_second_at_400_C": 11.8, "notes_on_the_results": {"doubts": ["By r²SCAN+rVV10 at 400 °C its product mostly falls back, so its rate rests on the assumed further step, and would be higher if that is quicker.", "Its saddle wasn't followed down to the reactants and the products."]}}, "other_reactions": [{"equation": "[C₄H₉S]* + MoO₂Cl₂ → Cl* + [C₄H₉S]MoO₂Cl, where the inhibitor's group is in square brackets", "r²SCAN+rVV10": {"reaction_energy_with_the_by_product_in_the_gas_eV": 0.18}}]}}, "precursor_on_a_layer_with_one_molecule_missing": {"Mo(110)": {"note": "These take the layer as given, though r²SCAN+rVV10 doesn't show it to stay at 250 or 400 or 550 °C.", "cell": "1.54 nm², with 200 atoms in the slab and its layer, 2×2 k-points and a cutoff of 540 eV", "doubts": ["Some of these results are doubtful; see the notes after them."], "not_searched": ["The products of scission of its Mo–Cl bond didn't keep their bonds as DFT relaxed them."], "whole_molecule": {"held_by": "the charge that it has traded with the surface, with no bond or hydrogen bond, going by distances", "shortest_distances_Å": {"its Mo to an inhibitor's H": 3.21}, "height_of_its_Mo_above_the_undisturbed_layer's_highest_heavy_atom_Å": 1.0, "bader_charge_of_the_bound_molecule_e": -0.6, "binding_energy_eV": {"r²SCAN+rVV10": -1.08, "rev-vdW-DF2": -0.75, "optB88-vdW": -0.92, "spread": "0.33 eV (31%)"}, "vibrations": "estimated", "desorption": {"log10_prefactor_per_second_at_400_C": 16.4, "log10_rate_constant_per_second": {"r²SCAN+rVV10": [7.4, 9.4, 10.7], "rev-vdW-DF2": [10.6, 11.9, 12.7], "optB88-vdW": [8.9, 10.6, 11.6], "spread": [3.2, 2.5, 2.0]}}}, "notes_on_the_results": {"doubts": ["The whole precursor binds more strongly once it has entered between the inhibitors, which is listed as a reaction.", "The bound precursor is partly or wholly an ion, with no bond to the face or the layer. Such ions repel, so this binding holds only for about one to a cell, and doesn't show that they would fill the sites. No hybrid checked that transfer of charge, which semilocal functionals tend to overstate."]}}, "dried SiO₂": "The cell holds one molecule, so this is the clean surface."}, "comparison": {"about": "These are calculated steps on ideal slabs, and no forecast of whether or where a film grows, even where the methods agree. A rule that we built on such steps called 22 of 50 published cases of selective deposition rightly (44%), where always saying “no selectivity” gets 25. What follows comes from the same states as the rates above. The precursor's uptake is how often an empty site gains it for at least a second. Where the bound molecule stays that long, every collision is assumed to count, less any that a calculated saddle before that state turns back. Otherwise it's the collisions times the chance of its likeliest reaction that leaves its central atom there. It has a range where a product can fall back or carry that atom off, or where the whole molecule, if it ignored its neighbours, would fill most sites but leaves within a second, as the further step that uses that state up takes a second or no time. Where r²SCAN+rVV10 has a by-product leave within that second, its calculated exit is the further step, and gives no range. By our own criterion the inhibitor stays where a lone molecule takes the layer's form within 100 s at 100 Pa, and then can't return to the gas within a second. A form that loses an H to a metal, or an acidic one to a bare metallic nitride's N or a metal's adsorbed O (whose hop to the metal is assumed), stays instead unless it's over 0.2 eV uphill in free energy, with that H adsorbed or gone as H₂ at 0.1 Pa, and always where we lack the H's energy. The layer is then taken to be complete, unless heat removes one of its molecules, or takes one over the top of a scission on a metal (other than a β hydrogen's), within a second, which may only thin it, and the precursor then has no rate. Nor has it where a form that wouldn't last crosses such a top, or loses one of two fragments other than H, sooner than it returns to the gas. Otherwise, where no form stays the surface is taken to be clean, though a few molecules may still break there, and where only another form does, whose layer wasn't calculated, the precursor has no rate. A layer is full by our own cut-off on what a further molecule gains, and a missing molecule's site is as it was before the inhibitor came. Further bonds, cross-links and reactions of a molecule's leftover ligands are left out, and only a few sorts of loss were searched. A form that has given off a by-product is assumed not to return, though on a hydroxylated oxide it might, by taking a neighbouring OH's proton.", "the_inhibitor's_fate": {"Mo(110)": {"r²SCAN+rVV10": ["thins or decomposes", "thins or decomposes", "thins or decomposes"], "rev-vdW-DF2": ["thins or decomposes", "thins or decomposes", "thins or decomposes"], "optB88-vdW": ["thins or decomposes", "thins or decomposes", "thins or decomposes"]}, "dried SiO₂": {"r²SCAN+rVV10": ["has no known fate (its layer's energies and a lone molecule's disagree)", "has no known fate (its layer's energies and a lone molecule's disagree)", "doesn't stay but may change the face"], "rev-vdW-DF2": ["has no known fate (its layer's energies and a lone molecule's disagree)", "doesn't stay by the paths that were found", "doesn't stay but may change the face"], "optB88-vdW": ["stays", "has no known fate (its layer's energies and a lone molecule's disagree)", "doesn't stay but may change the face"], "HSE06-D3(BJ)": ["stays", "has no known fate (its layer's energies and a lone molecule's disagree)", "doesn't stay but may change the face"], "ωB97M-V": ["has no known fate (its layer's energies and a lone molecule's disagree)", "has no known fate (its layer's energies and a lone molecule's disagree)", "doesn't stay"]}}}, "run_times": {"about": "Measured hours of all the calculations that this pair draws on, most of which other records share. A card is a GPU.", "programs": ["dft", "dft", "PET-MAD-S 1.6.0", "dft-python", "simple-dftd3 1.7"], "r²SCAN+rVV10": {"core_hours": 1928.97}, "rev-vdW-DF2": {"core_hours": 260.28}, "optB88-vdW": {"core_hours": 296.43}, "HSE06-D3(BJ)": {"core_hours": 33.48}, "ωB97M-V": {"core_hours": 76.2}, "searches, and other runs": {"core_hours": 702.06, "card_hours": 0.21}}}